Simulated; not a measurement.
{"formula": "RbNa2MnH6", "space_group": "P2_1/c", "property": "relaxed structure and formation energy", "method": {"name": "r²SCAN", "program": "dft", "known_error": "On compounds other than oxides and halides in our tests, it missed measured formation enthalpies by 0.06 eV per atom and volumes by 1.6% on average. Its competing phases and elements may have used any of our builds. Put on one zero, their energies agreed within 0.13 meV per atom in nine of ten, but about one magnetic run in fifty ended in another state."}, "notes": ["DFT took every step of the relaxation. No distortion of lower symmetry was looked for, except any that an order of spins or orbitals brings, so the crystal may be unstable against one.", "The hull is built from a list of measured and predicted phases of these elements, in the same method. Most of those were relaxed by a learned potential and then loosely by DFT, which in a few left the potential's cell as it was.", "In our tests the cohesive energies of 22 transition metals missed by 0.4 eV per atom on average, and a compound carries its elements' errors in proportion.", "The formation energy leaves out zero-point energy, which matters with so much hydrogen.", "A label such as H1 counts that element's sites, in the structure's order.", "The formation energy is relative to bcc Rb, bcc Na, antiferromagnetic δ-Mn (lower in r²SCAN than its usual form) and H₂ molecules.", "Our list of phases has no other structure of this formula, so none was compared.", "Its gap is called direct or indirect in the zone of the magnetic cell, which is twice as large as the crystal's primitive cell and folds its bands.", "r²SCAN can choose the wrong magnetic order, or give one to a crystal that really has none."], "caution": "Some of these results are doubtful; see the notes after them.", "values": {"formation_energy_eV_per_atom": -0.178, "energy_above_hull_meV_per_atom": 49, "cohesive_energy_eV_per_atom": 2.19, "band_gap_eV": 0.81, "gap_is_direct": false, "least_direct_gap_eV": 0.89, "density_g_per_cm3": 2.5, "volume_Å3_per_atom": 12.8, "magnetic_order": "antiferromagnetic", "kind_of_order_is_decided_in_this_method": true, "net_moment_μB_per_formula_unit": 0.0, "dimensions_of_bonding": 3, "is_polar": false, "nearest_neighbours_Å": {"Mn–H": 1.65, "Na–H": 2.18, "Rb–H": 2.86}, "neighbours": {"Rb": "12 H (6 at 2.86 to 2.89 and 6 at 3.37 to 3.46 Å) and 2 Na at 3.23 Å (Na–Rb–Na 180°) [4 more Na at 3.40 to 3.44 Å]", "Na": "6 H at 2.18 to 2.51 Å", "Mn": "6 H (4 at 1.65 and 2 at 1.66 Å) [MnH₆ octahedron, angles 86 to 94°]", "H1": "1 Mn at 1.66 Å, 2 Na at 2.23 and 2.41 Å and 2 Rb at 2.89 and 3.37 Å", "H2": "1 Mn at 1.65 Å, 2 Na at 2.21 and 2.37 Å and 1 Rb at 2.87 Å", "H3": "1 Mn at 1.65 Å, 2 Na at 2.18 and 2.51 Å and 1 Rb at 2.86 Å"}, "shortest_distances_of_other_pairs_Å": {"Na–Mn": 3.04, "Na–Na": 3.77, "Rb–Mn": 3.99}, "lowest_mixture_of_other_formulas": [{"formula": "Rb2MnH6", "space_group": "Fm-3m", "share_of_atoms": 0.45, "formation_energy_eV_per_atom": -0.212, "structure_is_from": "Alexandria"}, {"formula": "NaH", "space_group": "Fm-3m", "share_of_atoms": 0.3, "formation_energy_eV_per_atom": -0.288, "structure_is_from": "the Materials Project"}, {"formula": "NaMnH3", "space_group": "R-3m", "share_of_atoms": 0.25, "formation_energy_eV_per_atom": -0.179, "structure_is_from": "Alexandria"}], "energy_above_that_mixture_meV_per_atom": 49}, "structure": {"cell": {"a": 5.703, "b": 5.624, "c": 9.74, "beta": 124.95}, "sites": [["Rb", "2a", 0, 0, 0], ["Na", "4e", 0.2782, 0.0711, 0.7692], ["Mn", "2d", 0.5, 0, 0.5], ["H", "4e", 0.1657, 0.0539, 0.3393], ["H", "4e", 0.3938, 0.6087, 0.1134], ["H", "4e", 0.4996, 0.7736, 0.9397]], "relaxed_in": "r²SCAN", "before_relaxation": {"source": "a calculated one from the Alexandria database", "space_group": "P2_1/c", "cell": {"a": 5.611, "b": 5.827, "c": 9.516, "beta": 125.87}, "sites": [["Rb", "2a", 0, 0, 0], ["Na", "4e", 0.2583, 0.0474, 0.7414], ["Mn", "2d", 0.5, 0, 0.5], ["H", "4e", 0.175, 0.1115, 0.3428], ["H", "4e", 0.3511, 0.6576, 0.0724], ["H", "4e", 0.4796, 0.7142, 0.8775]]}}, "notes_on_the_results": {"notes": ["Through its 6 H, Na shares a face with 1 Mn, an edge with 1 Na, and corners with 4 Na (Na–H–Na 119 to 124°) and 3 Mn. Through its 6 H, Mn shares faces with 2 Na, and corners with 6 Na. That count leaves out Rb.", "Started from a learned potential's guess instead, DFT relaxes the crystal into another form, which isn't clearly lower.", "Without a U, the gap in r²SCAN of a compound with moments on an open d shell can be several times too narrow."]}, "run_times": {"relaxation_and_ground_state": ["The learned potential PET-OMat, first guess at the structure, which DFT may not use (20 atoms): 17 s on 4 vCPUs (AMD EPYC).", "r²SCAN single point, 7 runs (20 atoms): from 11 s (54 k-points, light settings) to 29 s (36 k-points, spin-polarised) on 4 vCPUs (Intel Xeon), summing to 2.1 min.", "r²SCAN single point, 29 runs (spin-polarised): from 4 s (20 atoms, 54 k-points, light settings) to 43 s (40 atoms, 72 k-points, light settings) on 16 vCPUs, summing to 7.2 min.", "r²SCAN relaxation, 5 runs (20 atoms, spin-polarised): from 8 s (36 k-points, 9 steps) to 43 s (72 k-points, 6 steps) on 16 vCPUs, summing to 1.8 min.", "r²SCAN single point with band energies, 2 runs (40 atoms, 96 k-points, spin-polarised): 25 s (bands at 29 k-points) and 1.8 min (bands at 169 k-points) on 16 vCPUs.", "Together these used 3.1 vCPU-hours."]}}